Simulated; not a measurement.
{"formula": "RbBiTeSe", "space_group": "R3m", "property": "band gap", "method": {"name": "HSE06, without phonons or spin–orbit coupling, but for the values that name the coupling", "program": "dft", "known_error": "In our tests on 56 compounds of Tl, Pb or Bi, HSE06 without spin–orbit coupling missed the measured gap by 0.5 eV on average, and was usually too wide."}, "notes": ["HSE06's band edges were sought on its k-mesh, at points where the ground state's bands lie at or near their edges, and where its own levels pointed to a narrower gap. So a place that symmetry doesn't fix is usually taken from those bands, and is only rough.", "The change that spin–orbit coupling makes to the gap is from HSE06 made self-consistent with it.", "In our tests on 16 gaps under 4 eV, HSE06 with the coupling was 0.2 eV narrower than measured on average, and it can be 1 eV narrower in an ionic crystal.", "Coordinates of k are in the reciprocal axes of the conventional cell."], "structure": {"cell": {"a": 4.39, "c": 25.114}, "sites": [["Rb", "3a", 0, 0, 0], ["Bi", "3a", 0, 0, 0.157], ["Te", "3a", 0, 0, 0.5628], ["Se", "3a", 0, 0, 0.7597]], "relaxed_in": "r²SCAN+rVV10", "starting_structure": "a calculated one from the Alexandria database"}, "values": {"band_gap_eV": 1.69, "gap_type": "indirect", "valence_top_at": "near k = (0.11, 0.11, 1.5)", "conduction_bottom_at": "zone-boundary point k = (0, 0, 1.5)", "least_direct_gap_eV": 1.98, "least_direct_gap_at": "zone-boundary point k = (0, 0, 1.5)", "band_gap_with_spin_orbit_eV": 1.03, "least_direct_gap_with_spin_orbit_eV": 1.13}, "ground_state": {"method": "r²SCAN+rVV10", "program": "dft", "energy_above_hull_meV_per_atom": 23, "band_gap_eV": 1.44, "band_gap_with_spin_orbit_eV": 0.85, "magnetic_order": "none"}, "run_times": {"this_property": ["HSE06 single point with band energies, 2 runs (4 atoms): 10 s (32 k-points, bands at 1 k-point) and 19 s (108 k-points, bands at 6 k-points) on 16 vCPUs (Intel Xeon).", "HSE06+SOC single point with band energies (4 atoms, 32 k-points, bands at 1 k-point): 51 s on 16 vCPUs (Intel Xeon).", "Together these used 21 vCPU-minutes."]}}